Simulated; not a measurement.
{"formula": "GaAl7", "space_group": "Fm-3m", "property": "electric field gradients and quadrupole couplings", "method": {"name": "r²SCAN", "program": "dft", "known_error": "In our tests on 74 crystals, 83 quadrupole couplings of various elements lay typically 10% from the measured ones, and within 25% four times in five, though small ones can be far off."}, "notes": ["The gradients are for atoms at rest. Vzz is the tensor's principal value of largest size. A coupling is the size of eQVzz/h, for the isotope's tabulated quadrupole moment Q (Stone, IAEA, INDC(NDS)-0833, 2021). A site's number counts its element's sites in the structure's order."], "values": {"sites": {"Ga": {"Vzz_1e21_V_per_m2": 0.0}, "Al1": {"Vzz_1e21_V_per_m2": 0.0}, "Al2": {"Vzz_1e21_V_per_m2": 0.66, "asymmetry": 0.0, "Vzz_axis": "along ⟨110⟩ (towards a neighbouring Ga)", "isotope": "27Al", "quadrupole_coupling_size_MHz": 2.35, "highest_NQR_line_MHz": 0.706}}}, "structure": {"cell": {"a": 7.998}, "sites": [["Ga", "4a", 0, 0, 0], ["Al", "4b", 0.5, 0.5, 0.5], ["Al", "24d", 0, 0.25, 0.25]], "relaxed_in": "r²SCAN", "starting_structure": "a calculated one from the Alexandria database"}, "ground_state": {"method": "r²SCAN", "program": "dft", "energy_above_hull_meV_per_atom": 29, "magnetic_order": "none"}, "notes_on_the_results": {"notes": ["By Löwdin's projections, Al2's p orbital along the axis of Vzz holds 0.64 electrons, and the two across it 0.69 each on average. These counts move charge from anions to cations, so they compare only between sites with like neighbours, and to about 0.03 electron. In our tests an imbalance of under 0.2 electron followed the gradient poorly."]}, "run_times": {"this_property": ["r²SCAN single point with electric field gradients, 2 runs (8 atoms): 6 s (11×11×11 k-mesh) and 9 s (15×15×15 k-mesh) on 4 vCPUs (AMD EPYC).", "r²SCAN single point (8 atoms, 9×9×9 k-mesh): 5 s on 4 vCPUs (AMD EPYC).", "Together these used 80 vCPU-seconds."]}}